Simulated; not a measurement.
{"material": "amorphous Co₆₅B₂₅Ta₁₀", "nominal_atomic_percent": {"B": 25.0, "Co": 65.0, "Ta": 10.0}, "how_its_cells_were_made": "The learned potential PET-OMat-S 1.0 cooled 4 melts of about 100 atoms (starting temperature 3500 to 4000 K) at 98 to 110 K/ps, with its pressure corrected to DFT's, to 45% of their starting temperature, and then to 300 K in a few ps. VASP, in r²SCAN at one k-point, with collinear spin from a ferromagnetic start, then relaxed each glass's atoms and volume at 0 K. So fast a quench leaves more disorder than a real glass has, and the composition may really crystallise or unmix.", "cell": "Number 3 of 4. One cell's values scatter about the glass's.", "atoms_in_the_cell": {"B": 25, "Co": 65, "Ta": 10}, "structure": {"method": "A learned potential's quench, relaxed in r²SCAN by VASP.", "cubic_cell_side_angstrom": 10.033, "positions_angstrom": {"B": [[1.29, 4.17, 8.85], [2.61, 2.76, 5.48], [7.13, 6.49, 6.15], [1.52, 0.21, 4.41], [10.02, 2.79, 3.51], [3.06, 4.79, 1.76], [0.23, 8.75, 2.23], [3.58, 6.45, 6.63], [5.75, 8.41, 4.03], [9.22, 8.46, 5.63], [4.37, 2.93, 8.18], [4.94, 8.7, 7.13], [5.8, 1.42, 8.07], [8.13, 6.45, 2.99], [5.79, 6.23, 1.6], [3.17, 1.9, 9.28], [8.43, 0.62, 0.64], [8.28, 2.43, 3.43], [5.35, 4.11, 9.33], [7.15, 1.88, 0.94], [1.06, 1.79, 1.85], [3.39, 6.13, 4.83], [9.6, 1.39, 9.41], [8.54, 9.65, 6.87], [6.68, 10.03, 4.31]], "Co": [[5.82, 5.96, 9.71], [1.85, 2.08, 3.7], [9.29, 1.4, 7.32], [4.66, 2.47, 6.26], [1.58, 5.65, 0.42], [4.02, 1.51, 4.05], [4.62, 8.18, 9.15], [6.52, 3.27, 7.79], [0.54, 9.78, 6.05], [4.92, 7.32, 5.56], [2.55, 6.11, 8.27], [2.39, 2.67, 7.59], [2.29, 8.19, 9.42], [9.95, 0.59, 3.1], [6.73, 6.65, 4.28], [9.12, 4.5, 2.96], [9.17, 2.38, 1.43], [4.12, 0.45, 8.04], [0.75, 8.32, 4.1], [8.38, 8.48, 3.65], [5.98, 7.06, 7.62], [5.2, 2.18, 9.85], [5.06, 9.98, 5.6], [2.78, 0.75, 5.94], [0.65, 7.95, 7.44], [7.56, 1.6, 9.06], [4.14, 8.39, 1.67], [5.75, 2.34, 2.22], [7.1, 8.63, 5.72], [7.86, 6.06, 1.07], [0.66, 4.15, 6.72], [1.29, 3.9, 2.08], [3.26, 4.0, 9.59], [1.08, 4.32, 4.5], [0.66, 2.03, 5.64], [8.54, 0.66, 4.92], [4.73, 5.03, 7.67], [6.54, 9.47, 7.98], [6.39, 2.15, 4.46], [2.97, 8.45, 7.0], [7.2, 7.76, 9.59], [2.02, 6.05, 3.24], [8.88, 9.56, 8.91], [3.36, 0.08, 0.29], [9.3, 3.35, 8.6], [4.57, 6.39, 3.17], [5.16, 10.0, 2.93], [4.98, 4.42, 1.35], [9.92, 6.72, 2.33], [8.48, 8.81, 1.34], [3.01, 4.6, 6.15], [7.18, 3.79, 0.23], [2.3, 0.02, 2.49], [1.63, 6.54, 5.82], [7.02, 1.23, 6.54], [1.28, 2.42, 9.91], [6.2, 4.67, 5.72], [6.46, 7.93, 2.17], [3.74, 6.4, 0.65], [9.57, 4.65, 0.48], [0.2, 5.76, 8.16], [8.43, 7.62, 7.44], [0.52, 0.1, 0.72], [1.89, 7.85, 1.61], [7.53, 0.71, 2.6]], "Ta": [[9.2, 6.18, 5.1], [8.43, 3.35, 5.66], [9.84, 7.46, 9.89], [3.37, 2.25, 1.62], [3.96, 3.98, 3.92], [1.45, 0.33, 8.3], [7.79, 5.35, 8.15], [3.22, 8.52, 4.22], [6.77, 4.45, 3.16], [6.08, 9.87, 0.45]]}}, "density": {"method": "The volume that VASP's r²SCAN gave after the learned potential's quench.", "known_error": "Against 31 measured amorphous metals it was 3% high on average, and its root-mean-square error in a change was 9%.", "g_per_cm3": 9.72}}